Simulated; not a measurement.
{"formula": "Rb4TlSbCl12", "space_group": "P4/mmm", "property": "Mössbauer parameters", "of": {"nucleus": "121Sb"}, "method": {"name": "r²SCAN+rVV10", "program": "dft", "known_error": "In our tests its isomer shifts missed 16 measured ones by 0.5 mm/s on average, and its quadrupole couplings missed 83 measured ones of various elements, three of them Sb's, by 10% in the median."}, "notes": ["The parameters are for atoms at rest. Velocities are for the γ ray of 37.13 keV. The coupling is eQVzz, for the ground level's tabulated quadrupole moment Q of −543 mb (Stone, IAEA, INDC(NDS)-0833, 2021).", "The isomer shift is against InSb, from the density at the nucleus by a straight line that is fitted to the measured shifts of 16 sites. In our tests that line put InSb itself at +0.47 mm/s, and not at zero. How well it ranks similar crystals hasn't been tested.", "Spin–orbit coupling is left out, which can move the gradients at and beside Tl and Sb. In our tests it moved some heavy elements' by next to nothing, and Bi's in Bi₂Se₃ by over half."], "caution": "The crystal's structure or ground state is in some doubt; see the notes after the results.", "structure": {"cell": {"a": 7.163, "c": 9.98}, "sites": [["Rb", "4i", 0, 0.5, 0.225], ["Tl", "1a", 0, 0, 0], ["Sb", "1d", 0.5, 0.5, 0.5], ["Cl", "2g", 0, 0, 0.2618], ["Cl", "2h", 0.5, 0.5, 0.2608], ["Cl", "4j", 0.2547, 0.2547, 0], ["Cl", "4k", 0.2637, 0.2637, 0.5]], "relaxed_in": "r²SCAN+rVV10", "starting_structure": "a calculated one from the Materials Project"}, "values": {"sites": {"Sb": {"isomer_shift_mm_per_s": 4.53, "quadrupole_coupling_mm_per_s": 0.39, "Vzz_1e21_V_per_m2": -0.89, "asymmetry": 0, "Vzz_axis": "along c (towards a neighbouring Cl)"}}}, "ground_state": {"method": "r²SCAN+rVV10", "program": "dft", "energy_above_hull_meV_per_atom": 0, "magnetic_order": "none"}, "notes_on_the_results": {"notes": ["By Löwdin's projections, Sb's valence shell holds 1.27 s and 2.20 p electrons, of which the p orbital along the axis of Vzz holds 0.74 electrons, and the two across it 0.73 each on average. These counts move charge from anions to cations, so they compare only between sites with like neighbours, and to about 0.03 electron. In our tests an imbalance of under 0.2 electron followed the gradient poorly. In a few test crystals an s electron was worth about −19 mm/s of shift, and a p electron +1.", "The remaining notes are on the crystal's structure and ground state.", "At its size, the gap in r²SCAN+rVV10 is typically 20 to 40% too narrow, by our tests, and can be under half the real one."]}, "run_times": {"this_property": ["r²SCAN+rVV10 single point with electric field gradients (18 atoms, 72 k-points): 39 s on 4 vCPUs (Intel Xeon).", "r²SCAN+rVV10 single point (18 atoms, 72 k-points): 50 s on 4 vCPUs (Intel Xeon).", "Together these used 5.9 vCPU-minutes."]}}